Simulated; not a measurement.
{"material": "amorphous Bi₆₅Ta₂₂W₁₃ oxide", "nominal_atomic_percent": {"Bi": 22.3, "O": 65.69, "Ta": 7.55, "W": 4.46}, "how_its_cells_were_made": "The learned potential PET-MAD-S 1.6 cooled 6 melts of about 100 atoms (starting temperature 3500 to 4500 K) at 76 to 99 K/ps, with its pressure corrected to DFT's, to 45% of their starting temperature, and then to 300 K in a few ps. VASP, in r²SCAN+rVV10 without spin, then relaxed each glass's atoms and volume at 0 K. Springs kept the hot anions from pairing. So fast a quench leaves more disorder than a real glass has, and the composition may really crystallise or unmix.", "cell": "Number 6 of 6. One cell's values scatter about the glass's.", "atoms_in_the_cell": {"Bi": 23, "O": 67, "Ta": 7, "W": 5}, "structure": {"method": "A learned potential's quench, last relaxed in r²SCAN+rVV10 by our DFT code.", "cubic_cell_side_angstrom": 11.898, "positions_angstrom": {"Bi": [[9.49, 7.51, 6.6], [7.15, 9.93, 7.76], [11.8, 1.51, 4.22], [4.37, 7.6, 10.21], [0.67, 10.8, 9.8], [3.08, 7.6, 4.16], [5.43, 11.12, 3.22], [1.8, 1.29, 7.31], [2.34, 4.42, 9.88], [0.71, 4.82, 5.99], [10.78, 8.48, 0.21], [7.98, 6.64, 1.7], [1.24, 1.45, 0.26], [5.84, 3.97, 11.29], [4.08, 5.38, 6.85], [0.68, 9.53, 5.79], [9.36, 4.21, 11.56], [7.73, 1.2, 4.97], [5.9, 3.84, 3.44], [7.33, 1.45, 8.89], [3.85, 10.05, 7.58], [8.85, 10.14, 2.92], [7.01, 10.43, 11.48]], "O": [[1.35, 3.24, 1.89], [10.17, 6.93, 1.69], [0.43, 10.75, 3.74], [3.91, 0.31, 8.76], [9.72, 0.08, 1.87], [0.26, 7.68, 7.26], [6.39, 7.29, 11.03], [5.52, 2.16, 10.16], [7.82, 8.14, 3.11], [10.24, 7.96, 4.54], [1.17, 6.21, 2.32], [1.9, 0.22, 1.95], [6.76, 11.4, 9.33], [6.98, 10.74, 1.81], [0.25, 10.58, 0.48], [8.34, 8.8, 9.85], [11.09, 5.35, 3.9], [2.57, 9.4, 2.22], [10.19, 2.84, 4.76], [1.23, 2.86, 5.35], [8.25, 0.12, 7.1], [1.14, 6.18, 10.11], [1.94, 5.34, 7.83], [4.92, 7.08, 5.52], [11.81, 3.58, 10.71], [1.45, 11.01, 7.83], [1.52, 8.83, 9.71], [9.28, 5.54, 5.88], [5.08, 11.51, 11.65], [5.57, 10.51, 6.53], [10.32, 10.05, 7.13], [5.28, 9.01, 3.68], [4.34, 5.43, 9.79], [2.34, 11.63, 10.9], [7.64, 3.0, 0.31], [9.0, 9.33, 0.8], [0.91, 7.78, 4.43], [7.55, 3.72, 4.77], [2.72, 5.08, 0.14], [3.59, 3.12, 7.31], [8.72, 4.86, 2.62], [11.77, 3.44, 7.92], [9.45, 6.63, 10.85], [9.43, 2.96, 9.82], [3.13, 2.17, 11.47], [10.42, 1.01, 8.37], [2.57, 5.74, 5.34], [4.8, 3.91, 5.23], [6.38, 6.08, 3.42], [0.09, 0.53, 6.1], [5.44, 8.93, 8.91], [7.2, 11.1, 4.33], [2.8, 9.17, 5.64], [7.85, 6.66, 8.26], [3.67, 4.8, 2.74], [3.3, 7.53, 8.17], [10.11, 2.4, 0.85], [9.83, 0.16, 4.9], [3.33, 0.69, 5.95], [7.71, 1.69, 2.65], [7.6, 8.15, 5.81], [0.59, 1.32, 9.79], [11.77, 8.76, 2.12], [6.14, 1.75, 7.09], [8.06, 0.42, 11.58], [7.48, 4.97, 10.44], [5.5, 1.6, 4.35]], "Ta": [[4.62, 2.09, 6.08], [11.37, 7.14, 3.3], [6.36, 7.71, 4.47], [10.15, 11.81, 6.79], [4.05, 0.7, 10.55], [1.47, 7.28, 8.62], [9.3, 4.43, 4.38]], "W": [[1.15, 10.43, 2.1], [2.19, 4.81, 1.8], [7.92, 7.07, 9.98], [8.68, 1.35, 1.17], [11.18, 2.57, 9.32]]}}, "density": {"method": "The volume that VASP's r²SCAN+rVV10 gave after the learned potential's quench.", "known_error": "It was 4% from the measured density (root mean square) in 45 oxide glasses and dense films.", "g_per_cm3": 7.95}, "thermal_conductivity": {"method": "Calculated by the harmonic theory of Allen and Feldman, in r²SCAN+rVV10 without spin, by our plane-wave PAW DFT code. That relaxed the cell's atoms again at its volume, to 0.003 eV/Å, and found its force constants by perturbation theory, at 500 eV and Γ. They were interpolated to 4×4×4 wavevectors, with the long-ranged forces of the Born charges. A mode's diffusivity sums its couplings to the others by the heat flux, and we gave that sum's delta function a Gaussian's standard deviation of 0.84 meV, which is four spacings of the lower half of the modes. The modes have Bose–Einstein statistics, and the structure is frozen at every temperature. Anharmonicity, the long free paths of sound waves, any electrons' heat and a film's interfaces are left out.", "known_error": "It usually reads low, and it failed its check on films. For about 55 bulk oxide glasses at room temperature, it gave a median 0.8 of the measured value, and 0.65 to 1.1 for eight in ten. About a quarter of those were measured as diffusivities, which we multiplied by our own heat capacities. For 19 oxide and nitride films the median was 0.8 too, but that range was 0.5 to 1.6, and it predicted the changes between one laboratory's films no better than assuming none. In–Zn and In–Ga–Zn oxides read 0.45 to 0.75, and no oxide of Hf or Zr could be checked. Other temperatures are nearly unchecked, and the cold values can be much lower still, as Si₃N₄'s was at 100 K.", "cautions": ["Some of these results are doubtful; see the notes after them."], "at_300_k_w_per_m_k": 0.482, "along_x_y_and_z_at_300_k_w_per_m_k": [0.496, 0.506, 0.443], "by_temperature_w_per_m_k": {"100 K": 0.282, "150 K": 0.36, "200 K": 0.414, "250 K": 0.453, "300 K": 0.482, "400 K": 0.517, "500 K": 0.537, "600 K": 0.549}, "notes_on_the_results": {"cautions": ["In this cell, some interpolated modes away from Γ are imaginary, and are left out."]}}, "dielectric_response": {"method": "Perturbation theory in r²SCAN+rVV10 by our DFT code, on a shifted 2×2×2 mesh, with the ions' part from the harmonic modes at Γ. One soft mode can dominate that part in a cell.", "known_error": "These weren't themselves checked against measurements. In 356 oxide cells both constants were a median 2% above those of a method in VASP, whose static constant erred by about 25% against measured oxides. That one was 1.6 to 1.8 times too high for five of nine films with much La or Zr, and only 0.4 to 0.6 of the four highest measured constants, those of Nb₂O₅, SrTa₂O₆, LaLuO₃ and a bismuth borate.", "electronic_dielectric_constant": 4.62, "static_dielectric_constant": 29.6, "mean_born_charges_e": {"Bi": 4.24, "O": -2.44, "Ta": 5.54, "W": 5.41}}, "run_times": ["r²SCAN+rVV10 relaxation, perturbation theory with a field and Allen–Feldman sums in our DFT code (102 atoms): 835 s on 16 vCPUs (AMD EPYC)."]}